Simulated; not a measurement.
{"formula": "SrAl2Si2", "space_group": "P-3m1", "property": "phonon-limited electrical resistivity", "method": {"name": "An attempt at harmonic phonons and their coupling to the electrons by linear response in r²SCAN, without spin–orbit coupling, and then at the Boltzmann equation, whose result our own script scales to the converged plasma energy", "program": "dft"}, "notes": ["The DFT code relaxed the crystal again in r²SCAN, where its volume is the same. Linear response gave its harmonic phonons and their coupling to the electrons, on a mesh that stands for a supercell 13 Å wide. The electrons' smearing of 0.4 eV, with which the phonons were calculated, can hide a weak charge-density wave. For the sums over the Fermi surface, the phonons and their coupling were interpolated onto a much denser mesh."], "caution": "Some of these results are doubtful; see the notes after them.", "structure": {"cell": {"a": 4.191, "c": 7.443}, "sites": [["Sr", "1a", 0, 0, 0], ["Al", "2d", "1/3", "2/3", 0.3755], ["Si", "2d", "1/3", "2/3", 0.7226]], "relaxed_in": "r²SCAN", "starting_structure": "a calculated one from the Materials Project"}, "values": {"resistivity_300K_microohm_cm": null}, "ground_state": {"method": "r²SCAN", "program": "dft", "energy_above_hull_meV_per_atom": 0, "magnetic_order": "none"}, "notes_on_the_results": {"notes": ["No value is given. It is a semimetal or a poor metal, with a plasma energy of 1.2 eV in r²SCAN, whose few carriers depend too much on the functional and the mesh.", "The run's numbers follow all the same. They may be far off.", "By the Boltzmann equation, phonons give a perfect crystal 110 μΩ cm at 300 K, as the inverse of its mean conductivity. It is 83.8 in the plane of a and b, and 303 along c.", "Carriers, in r²SCAN: a plasma energy of 1.15 eV, 0.08 states per eV per atom at the Fermi level, and a root mean square speed of 0.37 × 10⁶ m/s. The plasma energy is a root mean square over directions. It is 1.32 in the plane of a and b, and 0.689 along c.", "Scattering: λ = 0.14, and λ_tr = 0.14 with each collision counted by how much it turns the current. Half of λ_tr comes from phonons under 20.6 meV. The lifetime, by Drude's formula, is 33.4 fs.", "In μΩ cm, the resistivity is 1207 λ_tr over the square of the plasma energy in eV, times 0.91 for how fully 300 K excites the phonons, and times 0.92 for the rest: the current favours the states that scatter least, and the bands change within kT of the Fermi level. With only the temperature and the phonons' excitation changed, as in Ziman's formula, it rises by 0.395% per K at 300 K, and falls to 12.7 μΩ cm at 77 K, where that formula errs high. Half of the resistivity at 77 K comes from phonons under 20.0 meV.", "The mean free path, weighted by the current, is 13.4 nm. A square wire 8 nm wide along a, the best of three directions at right angles, would have 189 μΩ cm, if its walls scatter every electron diffusely. Wires in other directions may differ: in our two tests on cubic metals, they gave up to 7% more in NiAl, and about twice as much in ReO₃.", "By Drude's formula, the resistivity is scaled from the plasma energy on the Fermi surface's mesh to the converged one. The mean free path isn't scaled, and its change with the mesh isn't given. With an eighth of the points on the mesh for the Fermi surface, the resistivity comes out 4% lower, and changes by up to 4% along single directions, and the wire's differs by 2%. The full mesh's density of states is within 3% of the converged one. The phonons' own mesh wasn't refined. At q = (0.5, 0, 0) and q = (0.5, 0, 0.5) in the reciprocal axes of the cell that is given, where a distortion would double the primitive cell, the phonons are merely interpolated, so an instability there could be missed.", "The remaining notes are on the crystal's structure and ground state.", "Learned potentials relaxed some other structures of this formula and put them higher, and DFT didn't calculate them, so one may still be lower."], "on_the_method": {"known_error": "In our tests it gave 0.35 to 1.6 times the measured resistivities of 37 compounds, and typically 0.85 times. Those runs had passed the checks that this one failed."}}, "run_times": {"this_property": ["r²SCAN single point, 2 runs (5 atoms): 5 s (108 k-points) and 9 s (972 k-points) on 4 vCPUs (AMD EPYC).", "r²SCAN relaxation (5 atoms, 375 k-points, 3 steps): 7 s on 4 vCPUs (AMD EPYC).", "r²SCAN DFPT electron–phonon coupling with its ground state, Boltzmann resistivity and Eliashberg equations (5 atoms, 486 k-points, 18-point q-mesh, 9,216-point fine k- and q-mesh): 12 min on 16 vCPUs (AMD EPYC).", "Together these used 3.3 vCPU-hours."]}}